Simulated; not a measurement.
{"formula": "Hf4MnCu", "space_group": "P4/mmm", "property": "magnetic ordering temperature, exchange couplings and magnons", "method": {"name": "r²SCAN linear response, with a classical Monte Carlo", "program": "The DFT code and UppASD 6.0.2"}, "notes": ["The spins are turned slightly, with all the electrons free to relax, and the energy is mapped on E = −Σ J e·e over pairs of unit vectors, so a positive J favours parallel spins.", "The Curie–Weiss temperature is much rougher than an ordering temperature, and can have the wrong sign where couplings compete.", "A coupling's neighbours are the number of such pairs that an atom of its first site has, on average.", "An element's sites are numbered as they come in the structure.", "The values leave out spin–orbit coupling.", "The remaining notes are on the crystal's structure and ground state.", "r²SCAN can give a metal moments that are too large, or that the real one lacks, and can choose the wrong order."], "caution": "Some of these results are doubtful; see the notes after them.", "structure": {"cell": {"a": 3.151, "c": 11.566}, "sites": [["Hf", "2g", 0, 0, 0.3498], ["Hf", "2h", 0.5, 0.5, 0.1657], ["Mn", "1a", 0, 0, 0], ["Cu", "1d", 0.5, 0.5, 0.5]], "relaxed_in": "r²SCAN", "starting_structure": "a calculated one from the Alexandria database"}, "values": {"curie_temperature_K": 607, "mean_field_temperature_K": 787, "curie_weiss_temperature_K": 787, "model_keeps_the_order": true, "magnon_bandwidth_meV": 154, "mean_spins_with_what_they_induce_μB": {"Mn": 3.59}, "chief_couplings": [{"pair": "Mn–Mn", "distance_Å": 3.15, "neighbours": 4, "J_meV": 26.2}, {"pair": "Mn–Mn", "distance_Å": 4.46, "neighbours": 4, "J_meV": 5.4}, {"pair": "Mn–Mn", "distance_Å": 6.3, "neighbours": 4, "J_meV": 10.5}, {"pair": "Mn–Mn", "distance_Å": 7.05, "neighbours": 8, "J_meV": 3.4}, {"pair": "Mn–Mn", "distance_Å": 8.91, "neighbours": 4, "J_meV": 2.0}, {"pair": "Mn–Mn", "distance_Å": 9.96, "neighbours": 8, "J_meV": -1.0}, {"pair": "Mn–Mn", "distance_Å": 13.17, "neighbours": 8, "J_meV": 0.33}]}, "ground_state": {"method": "r²SCAN", "program": "dft", "energy_above_hull_meV_per_atom": 52, "magnetic_order": "ferromagnetic"}, "notes_on_the_results": {"notes": ["In this calculation it is a metal. The moments on Hf1 (0.12 μB) and Hf2 (0.13 μB) count as induced, and not as spins. Induced moments are by Hirshfeld's partitioning.", "All of one atom's couplings add up to: Mn +204 meV. The model fades them out between 12 and 24 Å, and each sum is of the faded ones, though the chief couplings are given whole.", "In the model this order is stable against every small turn, so no spiral, canting or other order lies lower.", "The magnons are from linear spin-wave theory without anisotropy, and the stiffness D of ħω = Dq² is 532 meV Å², the geometric mean of three principal values that run from 360 to 640. That is an exchange stiffness A of 6.7 pJ/m. But the long waves depend too much on distant couplings for that to be given as a value. The higher magnons would be broadened by the electrons' spin flips.", "The response is on a k-mesh of 972 points, with a smearing of 0.1 eV.", "A metal's distant couplings converge slowly. In our test on 142 metals of up to 16 atoms, by the force theorem, a k-mesh 1.5 times as fine, with the couplings faded out by 36 Å, changed the mean-field temperature by a median 1%. It changed those stiffnesses and magnon speeds that we would give as values by a median 3%, and one in ten by over 14%, and it reversed the order's stability against small turns in 9 of the metals."]}, "run_times": {"this_property": ["r²SCAN single point (6 atoms, 144 k-points, spin-polarised, light settings): 11 s on 4 vCPUs (Intel Xeon).", "r²SCAN single point with exchange couplings (6 atoms, 972 k-points, spin-polarised): 8.8 min on 8 vCPUs (Intel Xeon).", "UppASD, classical Heisenberg Monte Carlo temperature scan with the model's ground state and spin waves (1 spin and 242 couplings per cell, supercells of some thousands of spins): 4.5 min on 2 vCPUs (AMD EPYC).", "Together these used 80 vCPU-minutes."]}}